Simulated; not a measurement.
{"property": "binding energies and charge levels of a defect pair", "host": "4H-SiC", "formula": "SiC", "space_group": "P6_3mc", "defect": "As on a site of Si next to F on a site of C", "symbol": "As_Si–F_C", "method": "The defects' values and the gaps are calculated by DFT, and not measured. The main ones are the hybrid HSE06's, with r²SCAN's beside them where those were obtained. The program is the DFT code, a plane-wave PAW code, at 420 eV, with one mean-value k-point in each supercell. In every functional the cell is held at r²SCAN's lattice, and the host's sites and the distances between them are r²SCAN's. At each charge r²SCAN relaxed many starts in the small cell (sites, bonds made or broken, spins and random moves), and the best of those in the main cell. HSE06 then relaxed the best few at the charges that might be stable, with further starts where a carrier might settle on one atom. In the main cell the lowest states' energies add r²SCAN's change from that k-point to a 2×2×2 mesh. Charged cells have Kumagai and Oba's correction (Phys. Rev. B 89, 195205), by our own code, with the static permittivity. Band edges are the perfect crystal's in the same functional, a hybrid's from a coarse mesh plus r²SCAN's change to a fine one, and they aren't shifted to the measured gap. As a check of the size, r²SCAN's lowest structures were relaxed again in the large cell. There is no spin–orbit coupling, dispersion term or vibrational energy. Each run's spin is collinear and fixed. Open shells with no net spin were tried only on dangling bonds in a covalent crystal, or where some moments had turned over by themselves. Holes on separate anions were mostly tried only with parallel spins, so their net spin is undecided.", "known_error": "Against 60 measured levels of pairs, most of them in Si and none a deep one in an oxide, this method's HSE06 missed by 0.09 eV on average and by at most 0.42, so close levels or spins may be in the wrong order, and 14 of the 60 came out metastable or at or beyond a band's edge. Against 18 measured binding energies HSE06 missed by 0.21 eV on average and by at most 0.74, nearly always binding too strongly. Other functionals' values weren't checked against measurements. Levels in wide-gap oxides and nitrides are probably less sure, since they move with the share of exact exchange. The large cell moved about 95% of r²SCAN's levels and bindings by 0.09 eV or less, though it tends to move a layered host's further. Searching 61 defects again, with three times the random moves, found a lower state in HSE06 for 5 of them, by 0.2 to 0.5 eV, and at 7 of 183 stable charges.", "definitions": "The two parts are nearest neighbours of their kinds of site, and an interstitial lies beside its partner or on an atom beside it. A binding energy is the separate parts' energy less the pair's, so it's positive where they attract. At a fixed charge the parts share it in the cheapest way that their counted states allow, which may leave a hole (h⁺) or an electron (e⁻) to the crystal. At a given Fermi level each has its own stable charge, and electrons come and go at that level. A neutral defect is the lowest of its neutral state and its charged ones with their carriers given to the crystal, at the band's edge or self-trapped. Each charge has the lowest sites, shape and spin that were found for it, so a level may join states on unlike sites. Levels are thermodynamic. Stable charges, structures and unlabelled values are HSE06's. A level at or just beyond an edge is of a localised state, and may lie inside the real gap, above all where HSE06's is too narrow. Another functional's values are for the same charges, from its own valence band, and may lie outside its own gap. They're left out where no such state was obtained in it, or its lowest isn't counted. A state isn't counted if a carrier has over 30% of its weight spread on the far half of the atoms, so shallow, hydrogen-like levels are missing, and such a donor or acceptor shows as charged across the gap. Nor is one in which the host breaks down at an extreme charge, by joining its anions with more holes than the parts bring or by further atoms leaving their sites, though most that have a milder charge's shape do count, as do most pairs with v_O at +2. Such states weren't searched in full. A state's energy is its cell's less the perfect cell's, with its electrons exchanged at the valence band's top and no reservoir for its atoms. Its nearest atoms are in Å from its middle. An atom's moment is the spin in its share of the cell, which can be a neighbour's dangling bond's. A small v is a vacancy.", "notes_with_values_in_HSE06_unless_they_name_another_method": [], "band_gap_eV": {"HSE06": 3.14, "r2SCAN": 2.6}, "binding_energies": {"at_fixed_charge": [{"reaction": "As_Si(+1) + F_C(+1) → As_Si–F_C(+2)", "binding_eV": {"HSE06": 0.99, "r2SCAN": 1.04, "r2SCAN_in_the_large_cell": 1.04}}, {"reaction": "As_Si(+1) + F_C(0) → As_Si–F_C(+1)", "binding_eV": {"HSE06": 1.88, "r2SCAN": 1.94, "r2SCAN_in_the_large_cell": 1.93}}, {"reaction": "As_Si(+1) + F_C(-1) → As_Si–F_C(0)", "binding_eV": {"HSE06": 2.46, "r2SCAN": 2.43, "r2SCAN_in_the_large_cell": 2.38}}], "by_fermi_level_in_HSE06": [{"fermi_level": "the valence band's top", "reaction": "As_Si(+1) + F_C(+3) + 2 e⁻ → As_Si–F_C(+2)", "binding_eV": {"HSE06": -1.23}}, {"fermi_level": "mid-gap", "reaction": "As_Si(+1) + F_C(+1) → As_Si–F_C(+2)", "binding_eV": {"HSE06": 0.99}}, {"fermi_level": "the conduction band's bottom", "reaction": "As_Si(+1) + F_C(-1) → As_Si–F_C(0)", "binding_eV": {"HSE06": 2.46}}], "between_neutral_defects_in_HSE06": {"binding_eV": {"HSE06": 2.58}, "with_their_carriers_in_the_crystal": ["As_Si(+1)"]}}, "stable_charges_in_HSE06": [2, 1, 0], "charge_transition_levels": [{"transition": "(+2/+1)", "above_valence_band_eV": {"HSE06": 1.96, "r2SCAN": 1.5, "r2SCAN_in_the_large_cell": 1.51}, "below_conduction_band_in_HSE06_eV": 1.18}, {"transition": "(+1/0)", "above_valence_band_eV": {"HSE06": 2.45, "r2SCAN": 2.1, "r2SCAN_in_the_large_cell": 2.09}, "below_conduction_band_in_HSE06_eV": 0.69}], "levels_at_or_just_beyond_an_edge_in_HSE06": [{"transition": "(+3/+2)", "above_valence_band_eV": {"HSE06": -0.1, "r2SCAN": -0.44, "r2SCAN_in_the_large_cell": -0.42}, "below_conduction_band_in_HSE06_eV": 3.24}, {"transition": "(0/-1)", "above_valence_band_eV": {"HSE06": 3.24, "r2SCAN": 2.75, "r2SCAN_in_the_large_cell": 2.74}, "below_conduction_band_in_HSE06_eV": -0.1}], "parts_alone": {"As_Si": {"stable_charges_in_HSE06": [1], "charge_transition_levels": []}, "F_C": {"stable_charges_in_HSE06": [3, 1, 0, -1], "charge_transition_levels": [{"transition": "(+3/+1)", "above_valence_band_eV": {"HSE06": 1.11, "r2SCAN": 0.71, "r2SCAN_in_the_large_cell": 0.71}, "below_conduction_band_in_HSE06_eV": 2.03}, {"transition": "(+1/0)", "above_valence_band_eV": {"HSE06": 2.86, "r2SCAN": 2.4, "r2SCAN_in_the_large_cell": 2.4}, "below_conduction_band_in_HSE06_eV": 0.28}, {"transition": "(0/-1)", "above_valence_band_eV": {"HSE06": 3.02, "r2SCAN": 2.59, "r2SCAN_in_the_large_cell": 2.54}, "below_conduction_band_in_HSE06_eV": 0.12}], "levels_of_metastable_charges_between": [{"transition": "(+3/+2)", "above_valence_band_eV": {"HSE06": 1.21, "r2SCAN": 0.76, "r2SCAN_in_the_large_cell": 0.75}, "below_conduction_band_in_HSE06_eV": 1.93}, {"transition": "(+2/+1)", "above_valence_band_eV": {"HSE06": 1.01, "r2SCAN": 0.67, "r2SCAN_in_the_large_cell": 0.67}, "below_conduction_band_in_HSE06_eV": 2.13}]}}, "states": [{"method": "HSE06, with r²SCAN's change to the finer mesh in its energy", "charge": 4, "stable_for_fermi_levels_eV": null, "net_spin_μB": 0, "structure": "One F lies on a 4-fold site of C, with 3 Si at 1.85 to 2.30 Å. One As lies 0.37 Å from a 4-fold site of Si, with 3 C at 1.84 Å. Those two atoms are 2.47 Å apart.", "energy_eV": {"HSE06": -4775.337}, "of_which_Kumagai_Oba_correction_eV": 2.825}, {"method": "HSE06, with r²SCAN's change to the finer mesh in its energy", "charge": 3, "stable_for_fermi_levels_eV": null, "net_spin_μB": 1, "structure": "One F lies 0.52 Å from a 4-fold site of C, with 2 Si at 1.88 Å. One As lies on a 4-fold site of Si, with 3 C at 1.89 to 1.91 Å. Those two atoms are 2.56 Å apart. Its largest moments, in μB, are 0.45 on As.", "energy_eV": {"HSE06": -4775.89}, "of_which_Kumagai_Oba_correction_eV": 1.629}, {"method": "HSE06, with r²SCAN's change to the finer mesh in its energy", "charge": 2, "stable_for_fermi_levels_eV": [0.0, 1.96], "net_spin_μB": 0, "structure": "One F lies 0.74 Å from a 4-fold site of C, with 2 Si at 1.82 to 1.84 Å. One As lies on a 4-fold site of Si, with 3 C at 1.94 to 1.98 Å. Those two atoms are 2.58 Å apart.", "energy_eV": {"HSE06": -4775.985}, "of_which_Kumagai_Oba_correction_eV": 0.758, "nearest_atoms": ["F 0.01 1.26 -0.26", "As -0.01 -1.26 0.26", "Si 1.69 1.58 0.38", "Si -1.69 1.57 0.38", "C -1.59 -2.22 -0.34", "C 1.58 -2.21 -0.34", "C 0.00 -1.28 2.24", "Si 0.00 0.52 -2.62", "C 1.57 3.27 -0.33", "C -1.56 3.25 -0.33"], "next_state_found": {"method": "HSE06, with r²SCAN's change to the finer mesh in its energy", "higher_by_eV": {"HSE06": 0.03}, "net_spin_μB": 0, "structure": "One As lies on a 4-fold site of Si, with 3 C at 1.94 to 1.97 Å. One F lies 0.77 Å from a 4-fold site of C, with 3 Si at 1.79 to 2.24 Å. Those two atoms are 2.62 Å apart."}}, {"method": "HSE06, with r²SCAN's change to the finer mesh in its energy", "charge": 1, "stable_for_fermi_levels_eV": [1.96, 2.45], "net_spin_μB": 1, "structure": "One As lies on a 4-fold site of Si, with 3 C at 1.95 to 1.99 Å. One F lies 0.89 Å from a 4-fold site of C, with 2 Si at 1.77 Å. Those two atoms are 2.58 Å apart. Its largest moments, in μB, are 0.43 on Si.", "energy_eV": {"HSE06": -4774.023}, "of_which_Kumagai_Oba_correction_eV": 0.23, "nearest_atoms": ["As 0.82 0.80 0.59", "F -0.82 -0.80 -0.59", "Si -0.68 -0.18 -2.24", "Si -0.68 -2.12 0.58", "C 0.90 2.64 -0.05", "C 0.91 0.82 2.55", "C 2.47 -0.11 -0.06", "C -2.25 -1.03 -2.65", "C -2.24 -2.83 -0.06", "Si -2.33 0.89 0.66"], "next_state_found": {"method": "HSE06, with r²SCAN's change to the finer mesh in its energy", "higher_by_eV": {"HSE06": 0.12}, "net_spin_μB": 1, "structure": "One F lies 0.88 Å from a 4-fold site of C, with 2 Si at 1.77 Å. One As lies on a 4-fold site of Si, with 3 C at 1.95 to 1.98 Å. Those two atoms are 2.59 Å apart. Its largest moments, in μB, are 0.45 on Si."}}, {"method": "HSE06, with r²SCAN's change to the finer mesh in its energy", "charge": 0, "stable_for_fermi_levels_eV": [2.45, 3.14], "net_spin_μB": 0, "structure": "One As lies on a 4-fold site of Si, with 3 C at 1.96 to 1.98 Å and 1 F at 2.55 Å. One F lies 0.96 Å from a 4-fold site of C, with 2 Si at 1.61 to 1.96 Å. Those two atoms are 2.55 Å apart.", "energy_eV": {"HSE06": -4771.576}, "of_which_Kumagai_Oba_correction_eV": 0, "nearest_atoms": ["As 0.76 0.69 0.76", "F -0.76 -0.69 -0.76", "Si -0.75 -0.27 -2.32", "Si -0.95 -1.86 0.81", "C 0.82 0.71 2.72", "C 0.83 2.53 0.06", "C 2.38 -0.21 0.06", "C -2.36 -1.13 -2.58", "C 0.85 -1.13 -2.58", "Si -2.30 0.45 0.85"], "next_state_found": {"method": "HSE06, with r²SCAN's change to the finer mesh in its energy", "higher_by_eV": {"HSE06": 0.08}, "net_spin_μB": 0, "structure": "One As lies on a 4-fold site of Si, with 3 C at 1.95 to 1.97 Å. One F lies 0.89 Å from a 4-fold site of C, with 1 Si at 1.59 Å. Those two atoms are 2.58 Å apart."}}, {"method": "HSE06, with r²SCAN's change to the finer mesh in its energy", "charge": -1, "stable_for_fermi_levels_eV": null, "net_spin_μB": 1, "structure": "One As lies on a 4-fold site of Si, with 3 C at 1.96 to 1.97 Å. One F lies 0.93 Å from a 4-fold site of C, with 1 Si at 1.63 Å. Those two atoms are 2.59 Å apart. Its largest moments, in μB, are 0.23 on Si.", "energy_eV": {"HSE06": -4768.341}, "of_which_Kumagai_Oba_correction_eV": 0.079}, {"method": "HSE06, with r²SCAN's change to the finer mesh in its energy", "charge": -2, "stable_for_fermi_levels_eV": null, "net_spin_μB": 0, "structure": "One F lies between the sites, with 1 Si at 1.70 Å. One As lies 0.83 Å from a 4-fold site of Si, with 3 C at 2.12 to 2.47 Å, 3 Si at 2.43 to 2.66 Å and 1 F at 2.53 Å. A 4-fold site of C is empty, 1.47 Å from the F and 1.07 Å from the As. Those two atoms are 2.53 Å apart.", "energy_eV": {"HSE06": -4765.03}, "of_which_Kumagai_Oba_correction_eV": 0.511}, {"method": "HSE06, with r²SCAN's change to the finer mesh in its energy", "charge": -3, "stable_for_fermi_levels_eV": null, "net_spin_μB": 1, "structure": "One F lies between the sites, with 3 Si at 1.80 to 2.07 Å and 4 C at 2.30 to 2.33 Å. One As lies 0.84 Å from a 4-fold site of C, with 3 Si at 2.37 to 2.41 Å, 3 C at 2.55 to 2.58 Å and 1 F at 2.63 Å. A 4-fold site of Si is empty, 3.65 Å from the F and 1.04 Å from the As. Those two atoms are 2.63 Å apart. Its largest moments, in μB, are 0.24 on As and 0.15 on C.", "energy_eV": {"HSE06": -4761.262}, "of_which_Kumagai_Oba_correction_eV": 1.236}], "search": {"charges_tried": [-4, -3, -2, -1, 0, 1, 2, 3, 4, 5, 6], "r2SCAN_relaxations_in_the_small_cell": 537, "r2SCAN_relaxations_in_the_main_cell": 75, "HSE06_relaxations": 35}, "host_crystal": {"lattice": "relaxed in r²SCAN", "primitive_cell_Å": ["3.0775 0.0000 0.0000", "-1.5388 2.6652 0.0000", "0.0000 0.0000 10.0765"], "atoms_Å": ["Si 0.0000 0.0000 10.0762", "Si 0.0000 0.0000 5.0380", "Si 0.0000 1.7768 2.5194", "Si 1.5388 0.8884 7.5577", "C 0.0000 0.0000 1.8885", "C 0.0000 0.0000 6.9268", "C 0.0000 1.7768 4.4143", "C 1.5388 0.8884 9.4526"], "static_permittivity_in_r2SCAN_xx_yy_zz": [9.7, 9.7, 10.4], "supercells": {"small": {"atoms": 96, "nearest_image_Å": 10.7}, "main": {"atoms": 160, "nearest_image_Å": 12.3, "matrix": [[0, 4, 0], [2, -1, -1], [-5, -2, 0]], "k_point": [0.188, 0.145, 0.25]}, "large": {"atoms": 320, "nearest_image_Å": 15.9}}}, "run_times": ["search of many r²SCAN relaxations, four at a time, in the small cell, 16 runs (96 atoms): 526 to 1,008 s each on 16 vCPUs (AMD EPYC).", "r²SCAN relaxation, in the main cell, 78 runs: 28 to 203 s each on 8 vCPUs (AMD EPYC, Intel Xeon).", "HSE06 band edges, in the primitive cell (8 atoms): 8 s on 32 vCPUs (AMD EPYC).", "r²SCAN band edges, in the primitive cell, 2 runs (8 atoms): 6 to 10 s each on 32 vCPUs (AMD EPYC).", "HSE06 relaxation, in the main cell, 36 runs: 5 to 15 s each on one H100.", "r²SCAN single point, in the main cell on 2×2×2 k-points, 50 runs: 29 to 89 s each on 16 vCPUs (AMD EPYC, Intel Xeon).", "r²SCAN single point, in the main cell, 23 runs: 19 to 54 s each on 8 vCPUs (AMD EPYC, Intel Xeon).", "r²SCAN relaxation, in the large cell: 31 s on 32 vCPUs (AMD EPYC).", "r²SCAN relaxation, in the large cell, 7 runs: 5 to 8 s each on one H100."]}